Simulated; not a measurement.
{"formula": "Cd4SiS6", "space_group": "Cc", "property": "surface energy and band edges", "of": {"face": "(1 1 0)", "terminations": ["half a plane of S, with Cd at 0.14 Å beneath it as cut", "half a plane of S, with Si at 0.69 Å beneath it as cut"]}, "method": {"name": "r²SCAN on a slab", "program": "dft"}, "notes": ["The cut leaves half of one plane on each side, and a face that ends in a whole plane can have very different values.", "The slab's two sides differ, so its energy and stress are their means, and any pair of numbers is in the order of the terminations.", "The slab is bare and stoichiometric. A learned potential (PET-OMat) chose its cut.", "The remaining notes are on the crystal's structure and ground state.", "The gap in r²SCAN is typically 20 to 30% too narrow, by our tests."], "caution": "Some of these results are doubtful; see the notes after them.", "structure": {"cell": {"a": 12.432, "b": 7.097, "c": 12.457, "beta": 110.54}, "sites": [["Cd", "4a", 0, 0.0774, 0], ["Cd", "4a", 0.1319, 0.3023, 0.3446], ["Cd", "4a", 0.3167, 0.3879, 0.6926], ["Cd", "4a", 0.3441, 0.1056, 0.0043], ["Si", "4a", 0.0674, 0.23, 0.7549], ["S", "4a", 0.1116, 0.4719, 0.6768], ["S", "4a", 0.1373, 0.0131, 0.2068], ["S", "4a", 0.1405, 0.2703, 0.9354], ["S", "4a", 0.3222, 0.2485, 0.507], ["S", "4a", 0.3863, 0.2617, 0.2031], ["S", "4a", 0.4485, 0.2707, 0.8862]], "relaxed_in": "r²SCAN", "starting_structure": "a measured one from the Crystallography Open Database", "slab": {"atoms": 132, "thickness_A": 18.2, "surface_cell": {"a": 12.33, "b": 14.32, "gamma": 105.8}}}, "values": {"mean_surface_energy_J_per_m2": null, "ionisation_energy_eV": null, "electron_affinity_eV": null}, "ground_state": {"method": "r²SCAN", "program": "dft", "energy_above_hull_meV_per_atom": 0, "magnetic_order": "none"}, "notes_on_the_results": {"notes": ["As cut, the slab has an electric field inside, from a polar cut or from charge that passes between its sides, and it wasn't relaxed. Another termination of this face needn't have one. Such a field tilts a slab's levels, and makes its energy depend on its thickness. So its figures are unreliable, and none is given as a value.", "The cut breaks 5.9 Cd–S (2.53 to 2.69 Å) and 1.8 Si–S (2.13 to 2.14 Å) bonds per nm², besides 1.8 Cd–S (3.23 to 3.31 Å) contacts, for the two new faces together."], "on_the_method": {"known_error": "None applies, since it gives no value."}}, "run_times": {"this_property": ["The learned potential PET-OMat, first guess at the structure, which DFT may not use (22 atoms): 12 s on 4 vCPUs (AMD EPYC).", "The learned potential PET-OMat, screening and relaxations of candidate slabs, 6 runs (at most 128 atoms): from 73 s (1 face) to 5.8 min (14 faces) on 16 vCPUs, summing to 22 min.", "r²SCAN single point, 30 runs: from 15 s (44 atoms, 20 k-points) to 6.5 min (132 atoms, 20 k-points, cell with vacuum) on 16 vCPUs (AMD EPYC), summing to 61 min.", "r²SCAN single point, 6 runs (22 atoms): from 36 s (24 k-points) to 67 s (30 k-points) on 4 vCPUs (Intel Xeon), summing to 5.1 min.", "r²SCAN single point with band energies, 2 runs (22 atoms, bands at 1 k-point): 30 s (15 k-points) and 44 s (24 k-points) on 4 vCPUs (Intel Xeon).", "HSE06 single point (22 atoms, 24 k-points): 34 s on 32 vCPUs (Intel Xeon).", "Together these used 23 vCPU-hours.", "These runs were for 9 cuts of its faces together."]}}